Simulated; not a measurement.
{"formula": "Li4Ba3Si2N6", "space_group": "C2/m", "property": "band gap", "method": {"name": "HSE06, without phonons or spin–orbit coupling, but for the values that name the coupling", "program": "dft", "known_error": "In our tests on 150 semiconductors to which it gave 1 to 4 eV, HSE06 missed the measured gap by 0.3 eV on average, and was up to about 1 eV too narrow in ionic ones."}, "notes": ["HSE06's band edges were sought on its k-mesh, at points where the ground state's bands lie at or near their edges, and where its own levels pointed to a narrower gap. So a place that symmetry doesn't fix is usually taken from those bands, and is only rough.", "Coordinates of k are in the reciprocal axes of the conventional cell."], "structure": {"cell": {"a": 6.55, "b": 9.589, "c": 6.404, "beta": 90.83}, "sites": [["Li", "8j", 0.139, 0.3253, 0.1169], ["Ba", "2a", 0, 0, 0], ["Ba", "4h", 0, 0.191, 0.5], ["Si", "4i", 0.3993, 0, 0.324], ["N", "4i", 0.3325, 0, 0.6098], ["N", "8j", 0.182, 0.349, 0.8029]], "relaxed_in": "r²SCAN", "starting_structure": "a calculated one from the Open Quantum Materials Database"}, "values": {"band_gap_eV": 2.66, "gap_type": "indirect", "valence_top_at": "near k = (0.24, 1, −0.33)", "conduction_bottom_at": "zone-boundary point k = (0, 1, 0)", "least_direct_gap_eV": 2.71, "least_direct_gap_at": "near k = (0.04, 1, −0.07)", "band_gap_with_spin_orbit_eV": 2.66}, "ground_state": {"method": "r²SCAN", "program": "dft", "energy_above_hull_meV_per_atom": 20, "band_gap_eV": 2.02, "magnetic_order": "none"}, "notes_on_the_results": {"notes": ["Spin–orbit coupling doesn't change the gap in r²SCAN on this structure, and so is taken not to change HSE06's."]}, "run_times": {"this_property": ["HSE06 single point with band energies (15 atoms, 48 k-points, bands at 8 k-points): 26 s on 16 vCPUs (Intel Xeon).", "r²SCAN+SOC single point with band energies (15 atoms, 48 k-points, with a search for the band edges over many further k-points): 22 s on 16 vCPUs (Intel Xeon).", "Together these used 13 vCPU-minutes.", "Of these, the runs added for a study of the band edges with spin–orbit coupling (methods run: r²SCAN+SOC) used 5.9 vCPU-minutes.", "A calculation may also rest on runs that weren't added for it."]}}